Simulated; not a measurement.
{"formula": "In3Ga3Sn8", "space_group": "Immm", "property": "electric field gradients and quadrupole couplings", "method": {"name": "r²SCAN", "program": "dft", "known_error": "In our tests on 74 crystals, 83 quadrupole couplings of various elements lay typically 10% from the measured ones, and within 25% four times in five, though small ones can be far off."}, "notes": ["The gradients are for atoms at rest. Vzz is the tensor's principal value of largest size. A coupling is the size of eQVzz/h, for the isotope's tabulated quadrupole moment Q (Stone, IAEA, INDC(NDS)-0833, 2021). A site's number counts its element's sites in the structure's order.", "Spin–orbit coupling is left out, which can move the gradients at and beside In and Sn. In our tests it moved some heavy elements' by next to nothing, and Bi's in Bi₂Se₃ by over half.", "The remaining notes are on the crystal's structure and ground state.", "r²SCAN puts grey tin, the reference for Sn, about 0.1 eV per atom too far below white tin, the metal (against the real difference in Mehl et al., arXiv:2010.07168). So a metal's formation energy can be about 0.1 eV too high for each Sn atom, as our fit to measured intermetallics also finds, with a wide scatter. That changes its energy above the hull only where elemental Sn is a competing phase."], "caution": "Some of these results are doubtful; see the notes after them.", "structure": {"cell": {"a": 4.261, "b": 11.953, "c": 14.371}, "sites": [["In", "2a", 0, 0, 0], ["In", "4i", 0, 0, 0.2324], ["Ga", "2d", 0.5, 0, 0.5], ["Ga", "4h", 0, 0.1332, 0.5], ["Sn", "8l", 0, 0.3445, 0.1593], ["Sn", "8l", 0, 0.3363, 0.3872]], "relaxed_in": "r²SCAN", "starting_structure": "a calculated one from the Alexandria database"}, "values": {"sites": {"In1": {"Vzz_1e21_V_per_m2": -1.8, "asymmetry": 0.08, "isotope": "115In", "quadrupole_coupling_size_MHz": 33.6, "highest_NQR_line_MHz": 5.6}, "In2": {"Vzz_1e21_V_per_m2": -1.68, "asymmetry": 0.12, "isotope": "115In", "quadrupole_coupling_size_MHz": 31.4, "highest_NQR_line_MHz": 5.23}, "Ga1": {"Vzz_1e21_V_per_m2": 2.37, "asymmetry": 0.45, "Vzz_axis": "along c", "isotope": "69Ga", "quadrupole_coupling_size_MHz": 9.81, "highest_NQR_line_MHz": 5.06}, "Ga2": {"Vzz_1e21_V_per_m2": 3.37, "asymmetry": 0.11, "Vzz_axis": "along c", "isotope": "69Ga", "quadrupole_coupling_size_MHz": 14.0, "highest_NQR_line_MHz": 6.99}, "Sn1": {"Vzz_1e21_V_per_m2": 4.29, "asymmetry": 0.08}, "Sn2": {"Vzz_1e21_V_per_m2": 2.95, "asymmetry": 0.64}}}, "ground_state": {"method": "r²SCAN", "program": "dft", "energy_above_hull_meV_per_atom": 135, "magnetic_order": "none"}, "notes_on_the_results": {"notes": ["At Ga1, a coarser mesh of k-points changes the gradient by 9%.", "By Löwdin's projections, Ga1's p orbital along the axis of Vzz holds 0.69 electrons, and the two across it 0.73 each on average; Ga2's p orbital along the axis of Vzz holds 0.58 electrons, and the two across it 0.64 each on average. These counts move charge from anions to cations, so they compare only between sites with like neighbours, and to about 0.03 electron. In our tests an imbalance of under 0.2 electron followed the gradient poorly.", "At In1, In2, Sn1 and Sn2, a coarser mesh of k-points may change the gradient by up to a quarter, or by 0.04 × 10²¹ V/m² where it is small.", "The remaining notes are on the crystal's structure and ground state.", "The crystal's relaxation moved far from the starting structure."]}, "run_times": {"this_property": ["r²SCAN single point with electric field gradients, 2 runs (14 atoms): 14 s (576 k-points) and 19 s (288 k-points) on 16 vCPUs (AMD EPYC).", "r²SCAN single point (14 atoms, 288 k-points): 19 s on 16 vCPUs (AMD EPYC).", "Together these used 14 vCPU-minutes."]}}